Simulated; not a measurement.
{"step": "N2H4* → NH2NH* + H*", "face": "Ru(10-15)", "about": "Part of a network of reactions for the thermal atomic layer deposition of Ru on itself. The slab was cut from the crystal at rev-vdW-DF2's lattice (a = 2.711, c = 4.276 Å), and is 7.2 Å thick, with its lowest 50% of atoms held. It has narrow (0001) terraces, between steps of both close-packed sorts. In rev-vdW-DF2's tests of this slab with Cl, CO and an adatom, a finer k-mesh than the energies' moved an energy of adsorption by up to 0.01 eV (0.6%), a wider cell (where the site was the same) by 0.01 eV (0.6%), and more held layers by 0.13 eV (7.0%), where the percentages are of those energies' mean size.", "method": "Plane-wave PAW DFT in our DFT code. rev-vdW-DF2 made the structures and vibrations, from starts that learned potentials proposed, and r²SCAN+rVV10, optB88-vdW and RPBE are single points on those structures. optB88-vdW is close kin to rev-vdW-DF2, so their agreement shows little, and RPBE has no dispersion, so it binds large fragments too weakly. A star marks what is adsorbed. Each fragment is alone in its cell on a clean face, where a film that grows is crowded and rough. Energies are electronic, with no zero-point energy unless they say so. The slab is Ru80, with its lowest 40 atoms held, in a cell of 1.35 nm² by 22.5 Å, with a dipole correction. Its k-mesh is 2×2 shifted for structures and 3×3 for energies, which are extrapolated from a Gaussian smearing of 0.2 eV. Each energy had a search for lower electronic states. rev-vdW-DF2's also tested for a magnet, and the other methods have spin only where it found one. Wavenumbers are with the slab held still, so by the reduced mass the stretch of a bond to one of its atoms is too low, by up to about half where that atom is much the lighter. Reactants and products are each at their lowest found, and apart, from runs that aren't among those timed here. Free molecules and solids were relaxed in rev-vdW-DF2 too, in cells and meshes of their own, and each method has one cutoff for them and the slab. Atoms count as bonded within 1.22 times the sum of their covalent radii plus 0.1 Å, and hollows of different stacking aren't told apart.", "search": "The learned potential PET-MAD began 18 scans and 40 guesses with the bonds half made, and refined the lowest, which it also tried at 24 other places. Another learned potential climbed from 32 copies of the lowest tops. DFT tried 1 of the lowest paths, and a lower one may exist. Moves between sites and conformers are taken to be faster than the step. One calculator jumped between all these structures, which is the likely cause of any warning on its trajectory's energy.", "known_errors": ["Against 15 barriers of small molecules on Ru, Rh, Ir and NiAl, derived from measurements (three are those of functionals that match molecular beams, one of them RPBE), the mean absolute error was 0.41 eV (46% of the mean size) in rev-vdW-DF2, 0.50 (55%) in r²SCAN+rVV10, 0.35 (39%) in optB88-vdW and 0.16 (18%) in RPBE. On average rev-vdW-DF2 put the 7 from the gas 0.56 eV (77%) too low, the 5 splittings on the surface 0.29 eV (31%) too low and the 3 recombinations 0.28 eV (22%) too high. In rev-vdW-DF2, 29 differences between them of over 0.2 eV (0.87 on average) were 58% off, and 86% had the right sign. So rev-vdW-DF2 missed our pass mark (0.2 eV and 25%, with differences under 50% off and 85% right in sign). RPBE met it. Trends between faces are barely tested. No measured case had a halogen, a precursor or a large ligand, or was on Mo or a silicide.", "A random 162 steps were searched again on PET-MAD alone, about three times as hard and from another seed. In rev-vdW-DF2 its top was over 0.1 eV lower (about 14% of a typical barrier) in 24, and that much higher in 11. Only 10 of the lower ones were converged saddles that lead to the products, and those were at most 0.5 eV lower.", "As a test of the program alone, VASP made r²SCAN+rVV10 single points on the same structures for 1099 steps of smaller fragments without spin. Its barriers differed from our DFT code's by a mean 0.004 eV (0.6% of their mean size), and by at most 0.03."], "outcome": "The top is a saddle that was converged on DFT's forces, with a negative curvature along its mode. DFT relaxations from its two sides gave the structures before and after it. Those could stop at 0.05 eV/Å, so either may be a shelf and no true minimum.", "top_above_the_reactants_eV": {"rev-vdW-DF2": 0.68, "r²SCAN+rVV10": 0.74, "optB88-vdW": 0.71, "RPBE": 0.81, "range": "0.13 eV, 18% of their mean size (0.06 eV without RPBE)"}, "top_above_the_free_molecule_eV": {"rev-vdW-DF2": -1.37, "r²SCAN+rVV10": -1.5, "optB88-vdW": -1.28, "RPBE": -0.39, "range": "1.11 eV, 98% of their mean size (0.22 eV without RPBE)", "signs": "agree"}, "reaction_energy_eV": {"rev-vdW-DF2": -0.56, "r²SCAN+rVV10": -0.62, "optB88-vdW": -0.52, "RPBE": -0.41, "range": "0.21 eV, 40% of their mean size (0.10 eV without RPBE)", "signs": "agree"}, "rates": {"about": "By transition-state theory, at kT/h over the highest in free energy of the top and the two sides, with no tunnelling, diffusion or count of equivalent paths. Where two fragments meet, a constant is per site, and is to be multiplied by both coverages. The adsorbate's atoms vibrate harmonically on a rigid slab, with imaginary modes and those under 50 cm⁻¹ raised to that, which understates the entropy of what is loosely bound.", "°C": [200, 300, 400], "forward": {"rev-vdW-DF2_zero_point_change_to_the_top_eV": -0.24, "rev-vdW-DF2_prefactor_over_the_top_at_300_°C_per_s": "5.7e+12", "log10_rate_constant_per_s": {"rev-vdW-DF2": [8.0, 8.9, 9.6], "r²SCAN+rVV10": [7.3, 8.3, 9.1], "optB88-vdW": [7.6, 8.6, 9.3], "RPBE": [6.7, 7.8, 8.6], "range": [1.3, 1.1, 1.0], "range_without_RPBE": [0.7, 0.6, 0.5]}}, "backward": {"rev-vdW-DF2_zero_point_change_to_the_top_eV": -0.1, "rev-vdW-DF2_prefactor_over_the_top_at_300_°C_per_s": "2.9e+13", "log10_rate_constant_per_s": {"rev-vdW-DF2": [1.3, 3.5, 5.0], "r²SCAN+rVV10": [-0.1, 2.3, 4.0], "optB88-vdW": [1.3, 3.5, 5.0], "RPBE": [1.5, 3.6, 5.2], "range": [1.6, 1.3, 1.2], "range_without_RPBE": [1.4, 1.2, 1.0]}}, "from_the_gas": {"about": "Of an ideal gas that is trapped at every collision, and then either leaves or takes this step, on 15 sites a nm².", "collisions_per_site_and_s_at_10_Pa": [14000.0, 13000.0, 12000.0], "log10_chance_per_collision": {"rev-vdW-DF2": [0.0, 0.0, 0.0], "r²SCAN+rVV10": [0.0, 0.0, 0.0], "optB88-vdW": [0.0, 0.0, 0.0], "RPBE": [0.0, -0.1, -0.2], "range": [0.0, 0.1, 0.2], "range_without_RPBE": [0.0, 0.0, 0.0]}}}, "in_rev-vdW-DF2": {"apart": {"N2H4*": "N to 1 Ru (×2)", "H*": "H to 2 Ru", "NH2NH*": "N to 2 Ru; N to 1 Ru"}, "along_the_path": {"before": {"eV_against_the_top_on_the_structures_mesh": -0.65, "parting_N4–H5_Å": 1.04, "bonded": "N to 1 Ru (×2)"}, "top": {"eV_against_the_top_on_the_structures_mesh": 0.0, "parting_N4–H5_Å": 1.53, "bonded": "N to 1 Ru (×2); H to 1 Ru"}, "after": {"eV_against_the_top_on_the_structures_mesh": -0.95, "parting_N4–H5_Å": 3.11, "bonded": "N to 1 Ru (×2); H to 3 Ru"}}, "at_the_top": {"bonds_to_the_slab_Å": {"N1–Ru(s)": [2.18], "N4–Ru(s)": [2.07], "H5–Ru(s)": [1.91]}, "own_bonds_Å": {"N1–H2": 1.03, "N1–H3": 1.03, "N1–N4": 1.44, "N4–H6": 1.03}, "bader_charge_e": -0.18, "bader_charges_e": {"N1": -0.7, "H2": 0.38, "H3": 0.39, "N4": -0.67, "H5": 0.05, "H6": 0.37}, "work_function_eV": {"clean": 4.87, "with_it": 4.21}, "d_band_centre_of_the_bonded_atoms_when_clean_eV": -1.39, "largest_move_of_a_slab_atom_Å": 0.05, "wavenumbers_cm-1": "1205i 106 174 175 364 426 488 548 763 898 937 1044 1192 1277 1536 3201 3323 3368", "structure_Å": "N1 0.00 0.00 1.55; H2 -0.84 -0.60 1.56; H3 0.49 -0.07 2.45; N4 -0.35 1.37 1.25; H5 -1.50 1.19 0.24; H6 -0.78 1.85 2.05; Ru(s) 1.31 -0.52 -0.11; Ru(s) 1.01 2.14 -0.11; Ru(s) -1.26 1.94 -1.50"}}, "notes": ["No barrier was sought between the gas and its adsorbed state."], "run_times": ["a search for a fragment's poses with the learned potential PET-MAD (86 atoms): 300 s on 16 vCPUs (Intel Xeon).", "a search for a step's saddles with the learned potential PET-MAD (86 atoms): 1,144 s on 16 vCPUs (AMD EPYC).", "rev-vdW-DF2 search for a saddle and its ends in our DFT code, with the learned potential PET-MAD choosing the steps (86 atoms): 522 s on 16 vCPUs (AMD EPYC).", "rev-vdW-DF2 relaxation of a slab in our DFT code (80 atoms): 45 s on 16 vCPUs (AMD EPYC).", "rev-vdW-DF2 single point on a slab in our DFT code, with a search for lower electronic states, 3 runs (80 to 86 atoms): 29 to 1,201 s each on 16 vCPUs (AMD EPYC, Intel Xeon).", "r²SCAN+rVV10 single point on a slab in our DFT code, with a search for lower electronic states, 2 runs (80 to 86 atoms): 156 to 219 s each on 16 vCPUs (AMD EPYC).", "optB88-vdW single point on a slab in our DFT code, with a search for lower electronic states, 2 runs (80 to 86 atoms): 54 to 55 s each on 16 vCPUs (AMD EPYC).", "RPBE single point on a slab in our DFT code, with a search for lower electronic states, 2 runs (80 to 86 atoms): 37 to 43 s each on 16 vCPUs (AMD EPYC).", "searches for saddles and their ends with a learned potential, and not DFT (86 atoms): 33 s on one shared H100.", "rev-vdW-DF2 force constants of an adsorbate by finite differences in our DFT code (86 atoms): 756 s on 16 vCPUs (AMD EPYC)."]}